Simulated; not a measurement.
{"formula": "Ba3BiN", "space_group": "P6_3/mmc", "property": "surface energy and band edges", "of": {"face": "(1 0 -1 0)", "termination": "Bi, with Ba at 0.11 Å beneath it as cut"}, "method": {"name": "r²SCAN+rVV10 on a slab, with HSE06 for the band edges that are marked so", "program": "dft", "known_error": "In our tests on ten faces, ionisation energies were on average 0.4 eV off in HSE06 and 0.8 in r²SCAN, and up to 1.1 and 1.7 too low (MgO), and seven faces' affinities 0.3 and 0.4 eV off on average, and up to 0.9 and 1.2; the surface energy is untested."}, "notes": ["The band edges are the crystal's own, and leave out the face's states in the gap.", "The cut breaks 15.8 Ba–Bi (3.81 to 4.05 Å) bonds per nm², for the two new faces together.", "The slab is bare and stoichiometric. A learned potential (PET-OMat) chose its cut and starting positions, from which r²SCAN+rVV10 relaxed it, with its middle held. A reconstruction may have been missed.", "The remaining notes are on the crystal's structure and ground state.", "Without spin–orbit coupling, the gap in r²SCAN+rVV10 of a compound of Pb, Bi or Po can be far wider than the real one, as it is in PbTe and Bi₂Te₃.", "With spin–orbit coupling a gap in r²SCAN+rVV10 is usually too narrow, so it needn't be nearer the real one than the gap without."], "caution": "The crystal's structure or ground state is in some doubt; see the notes after the results.", "structure": {"cell": {"a": 7.616, "c": 6.668}, "sites": [["Ba", "6h", 0.8413, 0.6826, 0.25], ["Bi", "2c", "1/3", "2/3", 0.25], ["N", "2a", 0, 0, 0]], "relaxed_in": "r²SCAN+rVV10", "starting_structure": "a calculated one from the Materials Project", "slab": {"atoms": 30, "thickness_A": 19.8, "surface_cell": {"a": 6.67, "b": 7.62, "gamma": 90.0}}}, "values": {"surface_energy_J_per_m2": 0.56, "ionisation_energy_eV": 3.31, "electron_affinity_eV": 2.25, "ionisation_energy_hse06_eV": 3.38, "electron_affinity_hse06_eV": 1.97, "gap_at_face_eV": 0.88, "empty_surface_states_below_conduction_bottom_eV": 0.19, "tensile_surface_stress_averaged_over_directions_N_per_m": 0.2, "outer_atoms_move_out_from_slab_middle_A": {"Bi": -0.3}}, "ground_state": {"method": "r²SCAN+rVV10", "program": "dft", "energy_above_hull_meV_per_atom": 0, "magnetic_order": "none"}, "notes_on_the_results": {"notes": ["The values leave out spin–orbit coupling, which takes the crystal's gap from 1.06 to 0.74 eV, and can move both band edges.", "The remaining notes are on the crystal's structure and ground state.", "Learned potentials relaxed some other structures of this formula and put them higher, and DFT didn't calculate them, so one may still be lower."]}, "run_times": {"this_property": ["The learned potential PET-OMat, first guess at the structure, which DFT may not use (10 atoms): 9 s on 4 vCPUs (AMD EPYC).", "The learned potential PET-OMat, screening and relaxations of candidate slabs, 3 runs (at most 128 atoms): from 34 s (1 face) to 4.7 min (12 faces) on 16 vCPUs (Intel Xeon), summing to 6.5 min.", "r²SCAN+rVV10 relaxation in a fixed cell, 6 runs (cell with vacuum): from 13 s (20 atoms, 9 k-points, 4 steps) to 3.5 min (100 atoms, 6 k-points, 6 steps) on 16 vCPUs (AMD EPYC), summing to 6.8 min.", "r²SCAN+rVV10 single point, 12 runs: from 8 s (20 atoms, 48 k-points) to 3.6 min (50 atoms, 48 k-points, cell with vacuum) on 16 vCPUs (AMD EPYC), summing to 9.5 min.", "r²SCAN+rVV10 single point, 4 runs: from 12 s (10 atoms, 135 k-points) to 23 s (20 atoms, 9 k-points, cell with vacuum) on 4 vCPUs (AMD EPYC), summing to 69 s.", "r²SCAN+rVV10 single point with band energies, 3 runs (cell with vacuum): from 38 s (30 atoms, 20 k-points, bands at 16 k-points) to 4.0 min (100 atoms, 6 k-points, bands at 14 k-points) on 16 vCPUs (AMD EPYC), summing to 5.9 min.", "r²SCAN+rVV10 single point with band energies, 2 runs (10 atoms, bands at 1 k-point): 8 s (3×3×3 k-mesh) and 10 s (4×4×4 k-mesh) on 4 vCPUs (AMD EPYC).", "HSE06 single point with band energies (10 atoms, 4×4×4 k-mesh, bands at 1 k-point): 26 s on 16 vCPUs (AMD EPYC).", "HSE06 single point, 2 runs (cell with vacuum): 5.2 min (20 atoms, 9 k-points) and 25 min (30 atoms, 6 k-points) on 16 vCPUs (AMD EPYC).", "HSE06 single point (60 atoms, 4 k-points, cell with vacuum): 36 min on 32 vCPUs (AMD EPYC).", "Together these used 35 vCPU-hours.", "These runs were for 4 cuts of its faces together."]}}